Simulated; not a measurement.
{"fragment": "Al(hfac)Cl", "formula": "AlC5HO2ClF6", "abbreviations": {"hfac": "hexafluoroacetylacetonate, C5HO2F6"}, "face": "θ-CuAl₂(101)", "about": "Part of a network of reactions for the thermal atomic layer deposition of CuAl2 on itself. The slab was cut from the crystal at rev-vdW-DF2's lattice (a = 6.044, c = 4.870 Å), and is 6.3 Å thick, with its lowest 42% of atoms held and Al and Cu outermost. In rev-vdW-DF2 its surface energy is 20% above that of the lowest face that was tried, (001), at chemical potentials midway between those of the film's equilibria with its two neighbouring solids. In rev-vdW-DF2's tests of this slab with Cl, CO and an adatom, a finer k-mesh than the energies' moved an energy of adsorption by up to 0.03 eV (2.5%), a wider cell (where the site was the same) by 0.01 eV (1.1%), and more held layers by 0.11 eV (10.4%), where the percentages are of those energies' mean size. By rev-vdW-DF2's static energies this ending would take up more Al even at the film's Al-poor limit, so a lone fragment here binds to a face that would probably be partly covered. The film is taken to be this form of the crystal, though it may grow in another, or be amorphous.", "method": "Plane-wave PAW DFT. rev-vdW-DF2 made the structures and vibrations, from starts that learned potentials proposed, and r²SCAN+rVV10, optB88-vdW and RPBE are single points on those structures. optB88-vdW is close kin to rev-vdW-DF2, so their agreement shows little, and RPBE has no dispersion, so it binds large fragments too weakly. A star marks what is adsorbed. Each fragment is alone in its cell on a clean face, where a film that grows is crowded and rough. Energies are electronic, with no zero-point energy unless they say so. The slab is Al64Cu32, with its lowest 40 atoms held, in a cell of 1.88 nm² by 25 Å, with a dipole correction. Its k-mesh is 2×2 shifted for structures and 2×2 shifted for energies, which are extrapolated from a Gaussian smearing of 0.2 eV. Each energy had a search for lower electronic states. rev-vdW-DF2's also tested for a magnet, and the other methods have spin only where it found one. Free molecules and solids were relaxed in rev-vdW-DF2 too, in cells and meshes of their own, and each method has one cutoff for them and the slab. Atoms count as bonded within 1.22 times the sum of their covalent radii plus 0.1 Å, and hollows of different stacking aren't told apart. Wavenumbers are with the slab held still, so by the reduced mass the stretch of a bond to one of its atoms is too low, by up to about half where that atom is much the lighter.", "search": "The learned potential PET-MAD relaxed 112 starts, which were made by docking it at random sites. It then tried 96 changes to the lowest. Another learned potential relaxed 144 more starts. DFT relaxed 4 of the proposed structures.", "known_errors": ["Against 9 binding energies of H, O and small molecules on Ru, Rh and Ir, derived from measurements, the mean absolute error was 0.33 eV (29% of the mean size) in rev-vdW-DF2, 0.49 (43%) in r²SCAN+rVV10, 0.33 (29%) in optB88-vdW and 0.29 (25%) in RPBE. In rev-vdW-DF2, all of them were too strong. RPBE's error is mostly that of NH₃ and two alkanes, which it binds too weakly or not at all. In rev-vdW-DF2, 7 differences between them of over 0.2 eV (0.61 on average) were 25% off, and 100% had the right sign. So rev-vdW-DF2 missed our pass mark (0.2 eV and 25%, with differences under 50% off and 85% right in sign). Trends between faces are barely tested. No measured case had a halogen, a precursor or a large ligand, or was on Mo or a compound.", "In all 26 whole reactions that were checked against tabulated enthalpies (of metal halides, carbonyls and RuO₄), all four methods put the way from the gaseous precursor to the film too far uphill, by a mean 1.6 to 1.9 eV a molecule (47% to 57% of the mean size). Their spread doesn't show this error, and how it's shared among the steps is unknown.", "A random 75 early fragments were searched again, about three times as hard and from another seed. In rev-vdW-DF2 that found a state over 0.1 eV lower (3% of a mean formation energy) in 6 of them, by at most 0.8 eV. The larger ones among them had had about 50 to 65 starts on PET-MAD, where later ones have 112."], "first_starts_that_became_something_else_on_PET-MAD": {"Al(CF2C(O)CHC(CF3)O)Cl* + F*": 15, "Al(hfac)* + Cl*": 7, "Al(CF2C(O)CHC(CF3)O)ClF*": 5, "Al(CF3C(O)CHC(CF)O)Cl* + 2 F*": 2, "others": 5}, "formation_energy_eV": {"reaction": "Al(solid) + HCl(g) + 2 H2O(g) + 5 CH4(g) + 6 HF(g) → Al(hfac)Cl* + 15 H2(g)", "rev-vdW-DF2": 5.17, "r²SCAN+rVV10": 5.62, "optB88-vdW": 4.48, "RPBE": 8.6, "range": "4.12 eV, 69% of their mean size (1.14 eV without RPBE)", "signs": "agree"}, "in_rev-vdW-DF2": {"bonded": "Al to 2 Al and 1 Cu; O to 1 Al (×2); C to 1 Al", "bonds_to_the_slab_Å": {"Al1–Cu(s)": [2.37], "Al1–Al(s)": [2.92, 2.95], "O3–Al(s)": [1.97], "C4–Al(s)": [2.14], "O8–Al(s)": [1.97]}, "own_bonds_Å": {"Al1–Cl2": 2.11, "Al1–O3": 1.85, "O3–C4": 1.45, "C4–C5": 1.48, "C5–C7": 1.34, "Al1–O8": 1.86, "C7–O8": 1.39, "C7–C9": 1.51, "C9–F10": 1.36, "C9–F11": 1.35, "C9–F12": 1.35, "C4–C13": 1.53, "C13–F14": 1.36, "C13–F15": 1.35, "C13–F16": 1.36}, "bader_charge_e": -1.19, "bader_charges_e": {"Al1": 2.25, "Cl2": -0.81, "O3": -1.41, "C4": -0.01, "C5": -0.02, "C7": 0.47, "O8": -1.44, "C9": 1.75, "F10": -0.64, "F11": -0.63, "F12": -0.61, "C13": 1.72, "F14": -0.63, "F15": -0.62, "F16": -0.65}, "work_function_eV": {"clean": 4.58, "with_it": 5.04}, "d_band_centre_of_the_bonded_atoms_when_clean_eV": -3.3, "largest_move_of_a_slab_atom_Å": 0.45, "poses_and_their_eV_above_it_on_the_structures_mesh": [["Al to 2 Al and 1 Cu; O to 1 Al (×2); C to 1 Al", 0.0], ["Al to 2 Al and 1 Cu; O to 1 Al (×2); C to 1 Al", 0.13], ["Al to 3 Al and 1 Cu; O to 1 Al (×2); C to 1 Cu", 0.14]], "structure_Å": "Al1 0.00 0.00 1.85; Cl2 0.68 -0.79 3.68; O3 -1.75 -0.45 1.46; C4 -2.91 0.35 1.82; C5 -2.59 1.62 2.51; H6 -3.43 2.07 3.04; C7 -1.42 2.28 2.58; O8 -0.25 1.84 1.98; C9 -1.24 3.52 3.42; F10 -0.67 4.54 2.71; F11 -2.41 3.98 3.91; F12 -0.42 3.28 4.46; C13 -3.78 -0.47 2.77; F14 -4.95 0.19 3.01; F15 -3.19 -0.71 3.97; F16 -4.11 -1.69 2.26; Al(s) -1.53 -1.31 -0.31; Cu(s) 0.84 -0.06 -0.36; Al(s) 0.44 2.38 0.22; Al(s) -3.88 0.89 -0.01"}, "run_times": ["a search for a fragment's poses with the learned potential PET-MAD (112 atoms): 968 s on 16 vCPUs (AMD EPYC).", "relaxations with a learned potential, and not DFT (112 atoms): 33 s on one shared H100.", "rev-vdW-DF2 relaxation of a slab, 5 runs (96 to 112 atoms): 132 to 244 s each on 16 vCPUs (AMD EPYC, Intel Xeon).", "rev-vdW-DF2 single point on a slab, with a search for lower electronic states, 3 runs (96 to 112 atoms): 40 to 200 s each on 16 vCPUs (AMD EPYC, Intel Xeon).", "r²SCAN+rVV10 single point on a slab, with a search for lower electronic states, 2 runs (96 to 112 atoms): 136 to 282 s each on 16 vCPUs (Intel Xeon).", "optB88-vdW single point on a slab, with a search for lower electronic states, 2 runs (96 to 112 atoms): 31 to 45 s each on 16 vCPUs (AMD EPYC).", "RPBE single point on a slab, with a search for lower electronic states, 2 runs (96 to 112 atoms): 27 to 38 s each on 16 vCPUs (AMD EPYC).", "rev-vdW-DF2 force constants of an adsorbate by finite differences in the DFT code, 3 runs (112 atoms): 597 to 958 s each on 16 vCPUs (AMD EPYC)."]}